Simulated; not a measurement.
{"formula": "Mg3CdTe4", "space_group": "P-43m", "property": "a dopant's or impurity's charge states, levels and formation energy", "of": {"defect": "Gd on Cd's site"}, "series": ["Guests on Cd's site in Mg3CdTe4 (P-43m)", "Gd on Cd's site in different crystals"], "results": {"r²SCAN+rVV10": {"method": {"name": "r²SCAN+rVV10 supercell at one k-point, searched from several starting structures in PBEsol, corrected for its size, and set against HSE06's band edges, with the energies of the states that are stable or nearly so from a larger supercell of 96 atoms, with the 4f electrons of Gd held in the core, as many as Gd³⁺ has", "program": "VASP 6.6.1 for the supercells and the alignment of the band edges, and our DFT code for the host's permittivities, gap in HSE06 and competing phases, with our own scripts for the search, the relaxations and the size correction", "known_error": "As it's run here, 16 levels of single donors were 0.12 eV from measured ones on average, or 39% of their mean depth. It gave no value for 4 more, which may be the harder ones. The tests of the method as it's run here weren't blind: the calculation, and our rules for which values count, were refined after results on those cases had been seen, though nothing was fitted to them. With earlier builds and no larger supercell, a blind test missed our pass mark on 20 donors, whose depths were 0.15 eV from measured ones on average (75% of the mean depth). Any level at which the 4f shell of Gd gains or loses an electron is missing, and so is any charge that needs one. Formation energies were checked only for 8 interstitial 3d metals in Si, and were 0.43 eV (16%) from measured ones on average, and mostly too low.", "formation_energies": "They are VASP's, all raised by 0.02 eV, which is our DFT code's difference from it on single points at a charge of +1, each with its own elements. That is because VASP's PAW files here are lighter."}, "values": {"host_band_gap_in_HSE06_eV": 2.75, "stable_charges": [1, 0], "further_charges_may_be_stable": true, "transition_levels": [{"charges": "+1/0", "rests_on": "the carrier's orbital in the distorted cell without it, which avoids self-interaction", "above_valence_band_eV": 2.61, "below_conduction_band_eV": 0.14, "kind": "electron localised at the defect"}], "formation_energy_with_fermi_level_at_valence_band_top_eV": {"+1": -0.36, "0": 2.25, "-1": 5.33}, "formation_energy_with_fermi_level_in_mid_gap_eV": 1.01, "growth_for_these_energies": {"favours_the_defect": "most", "chemical_potentials_from_elements_at_0_K_eV": {"Gd": -2.64, "Cd": 0.0}, "in_equilibrium_with": ["elemental Cd", "solid CdTe from the Materials Project", "solid Gd₂Te₃ from the Materials Project"]}, "unpaired_electrons_outside_4f_shells": {"+1": 0, "0": 1}}, "bader_charges": {"method": "Bader's partition of r²SCAN+rVV10's density in our DFT code, on VASP's structures and spins, in units of e. They are usually much smaller than formal charges.", "by_the_cell's_charge": {"+1": {"guest": 1.76, "atom_that_it_replaces": 0.62, "nearest_neighbours": [{"element": "Te", "count": 4, "mean_charge": -1.46, "in_the_perfect_crystal": -1.36}]}}}, "second_code": {"method": "Our DFT code repeated the stable states in r²SCAN+rVV10 as single points on VASP's structures and spins, with its own PAW files and its own energies of the elements. It then searched each for a lower electronic state, with the spin free and the atoms held. The structures, the band edges, any change in a larger supercell and any hydrogen-like estimate are taken from the first calculation, so those aren't checked. For a localised carrier only the closed shell at its structure was repeated, since its energy is taken from that.", "levels_above_valence_band": {"(+1/0)": {"VASP_eV": 2.61, "dft_eV": 2.59, "difference_as_percent_of_the_gap": -0.9}}, "formation_energy_from_the_elements_in_mid_gap": {"VASP_eV": -1.65, "dft_eV": -1.63, "difference_as_percent": 1.2}, "search_by_charge": {"+1": "It found no state more than 0.05 eV lower."}}}, "HSE06": {"method": {"name": "HSE06 supercell at one k-point, with the atoms relaxed from where r²SCAN+rVV10 left them after a search in PBEsol, and corrected for its size, with r²SCAN+rVV10's changes of energy in a larger supercell of 96 atoms, with the 4f electrons of Gd held in the core, as many as Gd³⁺ has", "program": "Our DFT code, after the semilocal runs in VASP 6.6.1, with our own scripts for the search, the relaxations and the size correction", "known_error": "As it's run here, 19 levels of single donors were 0.10 eV from measured ones on average, or 32% of their mean depth. It gave no value for 1 more, which may be the harder ones. The tests of the method as it's run here weren't blind: the calculation, and our rules for which values count, were refined after results on those cases had been seen, though nothing was fitted to them. With an earlier build of VASP, no larger supercell and the atoms held, a blind test missed our pass mark on 20 donors, whose depths were 0.13 eV from measured ones on average (59% of the mean depth). Any level at which the 4f shell of Gd gains or loses an electron is missing, and so is any charge that needs one."}, "values": {"host_band_gap_eV": 2.75, "stable_charges": [1, 0], "further_charges_may_be_stable": true, "transition_levels": [{"charges": "+1/0", "rests_on": "a hydrogen-like model with r²SCAN's band mass", "above_valence_band_eV": 2.71, "below_conduction_band_eV": 0.04, "kind": "shallow donor"}]}}, "DD-RSH-CAM": {"method": {"name": "DD-RSH-CAM supercell at one k-point, with the atoms relaxed from where r²SCAN+rVV10 left them after a search in PBEsol, and corrected for its size, with r²SCAN+rVV10's changes of energy in a larger supercell of 96 atoms, with the 4f electrons of Gd held in the core, as many as Gd³⁺ has", "program": "Our DFT code, after the semilocal runs in VASP 6.6.1, with our own scripts for the search, the relaxations and the size correction", "known_error": "As it's run here, 20 levels of single donors were 0.15 eV from measured ones on average, or 50% of their mean depth, and mostly too deep. The tests of the method as it's run here weren't blind: the calculation, and our rules for which values count, were refined after results on those cases had been seen, though nothing was fitted to them. With an earlier build of VASP, no larger supercell and the atoms held, a blind test missed our pass mark on 17 donors, whose depths were 0.19 eV from measured ones on average (79% of the mean depth). Any level at which the 4f shell of Gd gains or loses an electron is missing, and so is any charge that needs one."}, "values": {"host_band_gap_eV": 3.35, "stable_charges": [1, 0, -1], "further_charges_may_be_stable": true, "transition_levels": [{"charges": "+1/0", "above_valence_band_eV": 3.13, "below_conduction_band_eV": 0.23}, {"charges": "0/-1", "above_valence_band_eV": 3.21, "below_conduction_band_eV": 0.15}], "capture_of_a_carrier": {"charge_before": 0, "captures": "hole", "zero_phonon_line_eV": 3.13, "relaxation_energy_eV": 0.76, "mean_phonon_energy_meV": 19, "huang_rhys_factor": 39.8, "classical_barrier_to_nonradiative_capture_eV": 1.83, "emission_peak_if_radiative_eV": 2.36, "emission_width_at_300_K_eV": 0.48}}}}, "agreement": "The functionals r²SCAN+rVV10, HSE06 and DD-RSH-CAM agree that this defect can turn positive (a donor level), but not on whether it can also turn negative (an acceptor level): in r²SCAN+rVV10 and HSE06 it is stable at a charge of +1 and 0; in DD-RSH-CAM at +1, 0 and −1. A level counts here however deep it is, and needn't dope the crystal. Further charges may be stable in each. The one level that can be compared is (+1/0): r²SCAN+rVV10, HSE06 and DD-RSH-CAM put it 95%, 99% and 93% of the way up their gaps, and differ by 6% of the gap. In HSE06 it is taken as shallow, with a hydrogen-like model's depth. These results aren't independent: the hybrids start from r²SCAN+rVV10's structures and spins, or from each other's, and try no other charge, and r²SCAN+rVV10 takes HSE06's band edges.", "formation_energy_from_the_elements_in_mid_gap": {"about": "The guest comes from its element at 0 K, and any atom that it replaces returns to its own, so no compound limits their chemical potentials. The Fermi level is in the middle of HSE06's gap, and each method has its own lowest charge there. The elements have r²SCAN's structures and magnetic orders in each method, but for weak moments and moves worth under 0.05 eV, and any change that r²SCAN found in a larger supercell is added in each. Unless it's noted otherwise, the r²SCAN and rev-vdW-DF2 values are VASP's, shifted by our DFT code's difference from it on single points in r²SCAN. The HSE06 value comes from the same code and supercells as its levels, with no dispersion forces. The rev-vdW-DF2 value comes from single points in VASP on r²SCAN's structures and spins, at each charge within 0.5 eV of the lowest in r²SCAN. HSE06's and rev-vdW-DF2's formation energies haven't been checked against measurements. The 4f electrons of Gd are held in the core, in the metal too, which may move all these values alike by some tenths of an eV.", "r²SCAN+rVV10": {"program": "VASP, shifted towards our DFT code", "charge": 1, "energy_eV": -1.63}, "HSE06": {"program": "our DFT code", "charge": 1, "energy_eV": -1.55, "by_charge_with_fermi_level_at_valence_band_top_eV": {"+1": -2.93}}, "rev-vdW-DF2": {"program": "VASP, shifted towards our DFT code", "charge": 1, "energy_eV": -1.28}, "agreement": {"on_the_sign": "they agree", "spread_eV": 0.35, "spread_as_percent_of_the_mean_size": 24}}, "explaining_quantities": {"about": "These are for the first supercell, and the charges that came out stable, except those whose energy is only an estimate. Each functional relaxes from the last one's structure, and stops once it's predicted to gain under 8 meV more (16 in r²SCAN, after its first step), so distances may be a few hundredths of an Å off its own minimum, or still the last one's. One k-point can split bonds that should be equal, by as much as 6% for a soft centre in a narrow gap, and so a splitting of that size doesn't show a real distortion. A guest's move off its site may be false too. Orbitals are Kohn–Sham ones at the supercell's one k-point, which misses the band edges, and count from that functional's own valence-band top with no correction for the cell's charge, so they aren't transition levels. The nearest atoms needn't all be bonded.", "host_band_edges_on_r²SCAN+rVV10's_structure_with_the_mean_potentials_aligned": {"r²SCAN+rVV10": {"valence_band_top_eV": 0.0, "conduction_band_bottom_eV": 2.4}, "HSE06": {"valence_band_top_eV": -0.29, "conduction_band_bottom_eV": 2.46}}, "host_static_permittivity_in_r²SCAN_principal_values": [7.9, 7.9, 7.9], "r²SCAN+rVV10": {"moments_and_shares": "within VASP's atomic spheres", "nearest_atoms_of_the_replaced_atom_Å": {"Te": [2.83, 2.83, 2.83, 2.83]}, "by_charge": {"+1": {"no_atom_moved_in_this_functional": true, "nearest_atoms_Å": {"Te": [2.96, 2.96, 2.96, 2.96]}, "guest_off_its_site_Å": 0.01, "largest_move_of_a_host_atom_Å": 0.13, "the_cell's_moment_μB": 0, "highest_filled_orbital": {"eV": -0.35, "percent_on_the_guest": 1}, "lowest_empty_orbital": {"eV": 2.74, "percent_on_the_guest": 81}}, "0": {"nearest_atoms_Å": {"Te": [2.99, 2.99, 3.0, 3.0]}, "guest_off_its_site_Å": 0.02, "largest_move_of_a_host_atom_Å": 0.17, "percent_of_the_trapped_carrier_on_the_guest": 84}}}, "HSE06": {"moments_and_shares": "Hirshfeld's and Voronoi's, in our DFT code", "nearest_atoms_of_the_replaced_atom_Å": {"Te": [2.83, 2.83, 2.83, 2.83]}, "by_charge": {"+1": {"no_atom_moved_in_this_functional": true, "nearest_atoms_Å": {"Te": [2.96, 2.96, 2.96, 2.96]}, "guest_off_its_site_Å": 0.01, "largest_move_of_a_host_atom_Å": 0.13, "the_cell's_moment_μB": 0, "highest_filled_orbital": {"eV": -0.37, "percent_on_the_guest": 0}, "lowest_empty_orbital": {"eV": 3.21, "percent_on_the_guest": 53}}}}, "DD-RSH-CAM": {"moments_and_shares": "Hirshfeld's and Voronoi's, in our DFT code", "nearest_atoms_of_the_replaced_atom_Å": {"Te": [2.84, 2.84, 2.84, 2.84]}, "by_charge": {"+1": {"no_atom_moved_in_this_functional": true, "nearest_atoms_Å": {"Te": [2.96, 2.96, 2.97, 2.97]}, "guest_off_its_site_Å": 0.01, "largest_move_of_a_host_atom_Å": 0.13, "the_cell's_moment_μB": 0, "highest_filled_orbital": {"eV": -0.38, "percent_on_the_guest": 0}, "lowest_empty_orbital": {"eV": 3.78, "percent_on_the_guest": 53}}, "0": {"nearest_atoms_Å": {"Te": [2.98, 2.98, 2.98, 3.16]}, "guest_off_its_site_Å": 0.47, "largest_move_of_a_host_atom_Å": 0.32, "the_cell's_moment_μB": 1, "moment_on_the_guest_μB": 0.4, "highest_filled_orbital": {"eV": 2.38, "percent_on_the_guest": 35}, "lowest_empty_orbital": {"eV": 4.02, "percent_on_the_guest": 42}}, "-1": {"nearest_atoms_Å": {"Te": [2.98, 2.98, 3.01, 3.18], "Mg": [3.5, 3.58, 3.62]}, "guest_off_its_site_Å": 0.48, "largest_move_of_a_host_atom_Å": 0.88, "the_cell's_moment_μB": 0, "highest_filled_orbital": {"eV": 1.87, "percent_on_the_guest": 17}, "lowest_empty_orbital": {"eV": 3.99, "percent_on_the_guest": 36}}}}}, "structure": {"host": {"relaxed_in": "r²SCAN+rVV10", "relaxed_by": "our DFT code", "cell": {"a": 6.458}, "sites": [["Mg", "3c", 0, 0.5, 0.5], ["Cd", "1a", 0, 0, 0], ["Te", "4e", 0.2529, 0.2529, 0.2529]], "starting_structure": "an ordered model of a disordered alloy, made by putting other elements into a structure from the Materials Project or the Crystallography Open Database and relaxing it with the learned potential PET-OMat"}, "defect_in_r²SCAN+rVV10": {"supercell_vectors_Å": [[6.458, -6.458, 6.458], [6.458, -6.458, -6.458], [6.458, 12.917, 0.0]], "the_16_nearest_atoms_from_the_guest_by_charge_Å": {"+1": [["Te", 1.71, 1.71, 1.7], ["Te", -1.71, -1.72, 1.69], ["Te", 1.7, -1.71, -1.72], ["Te", -1.7, 1.7, -1.73], ["Mg", -3.28, 3.27, 0.01], ["Mg", -3.28, 0.0, 3.27], ["Mg", 3.28, 0.02, -3.29], ["Mg", -0.01, 3.29, 3.28], ["Mg", 3.28, -3.28, 0.01], ["Mg", 3.29, -0.02, 3.28], ["Mg", 0.01, -3.29, 3.27], ["Mg", 3.29, 3.28, -0.03], ["Mg", 0.03, 3.29, -3.29], ["Mg", -3.29, -0.04, -3.29], ["Mg", -0.04, -3.3, -3.29], ["Mg", -3.29, -3.3, -0.03]], "0": [["Te", -1.73, 1.7, -1.75], ["Te", 1.73, 1.71, 1.74], ["Te", 1.71, -1.73, -1.76], ["Te", -1.74, -1.73, 1.73], ["Mg", -3.26, 3.23, -0.01], ["Mg", 3.25, 3.25, 0.0], ["Mg", 3.25, -3.26, -0.01], ["Mg", 0.0, 3.26, 3.27], ["Mg", -0.01, 3.26, -3.27], ["Mg", -0.02, -3.28, 3.26], ["Mg", -3.27, -3.27, 0.0], ["Mg", 3.27, -0.01, 3.27], ["Mg", 3.27, -0.01, -3.28], ["Mg", -3.28, -0.02, 3.27], ["Mg", -0.01, -3.28, -3.27], ["Mg", -3.29, -0.01, -3.28]]}}}, "notes": {"on all the methods": ["Charges from +1 to −3 were calculated, in a supercell of 48 atoms whose images lie 11.2 Å apart. There, at one mean-value k-point, away from Γ, VASP relaxed 54 defect structures with PBEsol, and then, with r²SCAN+rVV10, the best at each charge that the defect held. A relaxation stops, often at its first step in the second functional, once it is predicted to gain under 4 meV more in the first or 8 meV in the second (16 after its first step), and that gain is counted. One that runs out of steps may have up to 50 meV left. The size correction (after Kumagai and Oba) uses a static permittivity of 7.9. Of the structures in PBEsol, 28 began from random distortions, at charges of +1, 0 and −1. Where PBEsol left other forms near the best there, the lowest few were relaxed in r²SCAN+rVV10 too. Last, six in PBEsol began from the best structure of a nearby charge. That stage found no clearly lower state that is counted.", "The 4f electrons of Gd are held in the core, so any band edge, level or trapping that they would bring is left out.", "Only the nearest neighbours are listed, so longer bonds may be left out.", "Every value leaves out spin–orbit coupling, which in r²SCAN+rVV10 narrows the host's gap by 0.26 eV (11%).", "The host was relaxed with its symmetry kept. On a coarser k-mesh that both codes took, VASP's gap with the supercell's PAW files differs from our DFT code's in HSE06 by −0.081 eV (−3.0%), and in DD-RSH-CAM by −0.085 eV (−2.5%). The conduction-band bottom is set by our DFT code's gap, so depths below it from VASP's cells would change by as much against VASP's own.", "DD-RSH-CAM's share of exact exchange comes from the electronic permittivity in r²SCAN, and wasn't made self-consistent. Fitted to the screening in the random-phase approximation on r²SCAN's bands, its inverse range is 1.11 Å⁻¹.", "The search can still miss a lower structure. In 91 settled defects of a random sample, twelve further random starting structures at each charge that they held lowered the least energy at some Fermi level by over 0.1 eV in 11, in r²SCAN's first supercell. The median of those falls was 0.4 eV (17% of the gap), and the largest 1.9 eV. Counting unstable charges too, 27 of 424 states fell by over 0.1 eV. This record's values include no such further random structures.", "To scale any error here, 0.1 eV is 3.6% of this crystal's gap in HSE06. The tests and other runs of ours that the methods' notes cite mostly used earlier builds of the programs."], "on r²SCAN+rVV10": ["Aligned by the mean electrostatic potential, HSE06's valence-band top lies 0.29 eV below r²SCAN+rVV10's, and its conduction-band bottom 0.06 eV above r²SCAN+rVV10's, whose gap is 2.40 eV with the supercell's settings. Unless it is said below, a deep level stays put while those edges move, so its depth changes by that edge's shift.", "With r²SCAN+rVV10, VASP also relaxed the states that are stable or nearly so in a larger supercell, of 96 atoms whose images lie 15.8 Å apart, and corrected them likewise. That changed their energies by −0.03 eV at +1, −0.03 eV at 0 and −0.01 eV at 0 with the electron trapped. The results include those changes, while the structures are the first cell's. Any other charge takes the change of the nearest one that was repeated without a trapped carrier. Counting from the valence-band top, the first cell alone gave (+1/0) at 2.59 eV.", "At the level (+1/0) the electron is localised on a single Gd (one with 4 Te neighbours). Its energy is taken from the orbital that it fills, in the distorted cell with that orbital empty, since r²SCAN would spread it out, and moves with the conduction-band bottom from r²SCAN to HSE06. It isn't known whether the defect can turn negative, since no starting structure put a second electron into the first one's distortion.", "At a charge of +1, it has 4 Te at 2.96 Å, where Cd had 4 Te at 2.83 Å. At a charge of 0 the defect has the localised electron. 84% of its orbital is on one Gd. The Gd's 4 bonds to Te, of 2.96 Å, lengthen by 0.04 Å.", "At a charge of −1 it or the atoms near it can rearrange, but the best such structure that was found misses being stable by 0.33 eV where it comes nearest: it has 4 Te at 2.95 to 3.17 Å and 2 Mg at 3.50 to 3.60 Å, where Cd had 4 Te at 2.83 Å, and lies 0.5 Å off the site, and 3 Mg atoms have moved 0.7 to 0.9 Å towards the defect's site.", "These energies put the crystal 1 meV per atom above its competing phases of other formulas, which is within the functional's error, so it is taken as level with them, which narrows the chemical potentials' range or fixes them.", "These further numbers aren't settled. The distortion that traps the electron costs 0.17 eV, so that its light would peak at 2.44 eV.", "With the Fermi level at the valence-band top, the formation energy is 8.94 eV at a charge of −2 and 12.41 eV at −3. By these runs those charges are never stable, and in a larger cell the defect may not keep them.", "With the Fermi level less than 0.36 eV above the valence-band top its energy is below zero, so it would form until it had pushed the Fermi level back.", "HSE06 often makes so wide a gap too narrow, by a few tenths of an eV or, in the widest, by over 2 eV, so levels may lie further from one edge or both than is given, and one just inside the true gap may be missed. The edges' error also passes into the formation energies of charged states, and of those with a shallow or localised carrier.", "The chemical potentials rest on energies at 0 K in r²SCAN+rVV10, by our DFT code, of the elements, the host and any competing phases, each relaxed within its symmetry and searched for lower magnetic states in small cells. Those phases were picked from lists of known and predicted crystals by earlier calculations and learned potentials' estimates, so one may have been missed. Unmeasured cells that seem to be only the host with a little of the guest weren't counted.", "In our DFT code's runs too the 4f electrons of Gd were held in the core, which can put a potential that is counted from the metal some tenths of an eV off."], "on HSE06": ["Our DFT code then relaxed the perfect cell and six of the defect's structures in HSE06, on the same lattice but without dispersion forces. The perfect cell's atoms hardly moved. The valence-band top and the gap of 2.75 eV are HSE06's by our DFT code for the crystal's own cell, whose atoms were relaxed likewise, but on a k-mesh and with its symmetry kept. That hardly changed the gap.", "At each structure's end our DFT code searched for a lower electronic state, with the net spin free. The atoms were held in that search, so it can miss a state that is lower only once they have moved. For the states that count it found none more than 0.03 eV lower.", "With r²SCAN+rVV10, VASP also relaxed the states that are stable or nearly so in a larger supercell, of 96 atoms whose images lie 15.8 Å apart, and corrected them likewise. That changed their energies by −0.03 eV at +1 and −0.01 eV at 0. HSE06 wasn't run in that cell, and its energies at those charges are given the same changes. Any other charge takes the change of the nearest one that was repeated without a trapped carrier. Where its own electron is spread and not trapped, that state takes the change of the one without it.", "As the Fermi level rises through the gap, the defect's charge goes from +1 to 0. (+1/0) is shallow: no deeper state of its electron was found, and a hydrogen-like model with a calculated band mass of 0.2 free-electron masses binds it by roughly 0.043 eV. No negative state was found to be stable in the gap (but no starting structure put a second electron into the first one's distortion).", "Counting from the valence-band top, the study from r²SCAN+rVV10's energies, in the same gap, has (+1/0) at 2.61 eV. That study's energy at a charge of 0 isn't plain r²SCAN's, whose self-interaction tends to spread a carrier. The trapped electron's energy is taken from its orbital, as calculated in the same structure without that carrier.", "At a charge of +1, it has 4 Te at 2.96 Å, where Cd had 4 Te at 2.83 Å.", "At a charge of −1 it can rearrange, but the best such structure that was found misses being stable by 0.18 eV where it comes nearest: it has 4 Te at 2.97 to 3.18 Å and 3 Mg at 3.48 to 3.60 Å, where Cd had 4 Te at 2.83 Å, and lies 0.5 Å off the site, and 3 Mg atoms have moved 0.7 to 0.9 Å towards the defect's site.", "The defect's own relaxation in HSE06 gained 0.00 eV at +1, 0.01 eV at 0, 0.01 eV at −1, 0.01 eV at −2 and 0.01 eV at −3.", "A shallow level's depth isn't the hybrid's own, since the model takes the mass and permittivity that the study in r²SCAN used. HSE06 often makes so wide a gap too narrow, by a few tenths of an eV or, in the widest, by over 2 eV, so levels may lie further from one edge or both than is given, and one just inside the true gap may be missed."], "on DD-RSH-CAM": ["Our DFT code then relaxed the perfect cell and six of the defect's structures in DD-RSH-CAM, on the same lattice but without dispersion forces. The perfect cell's atoms moved by up to 0.01 Å, which gained 0.00 eV, and the defect's structures were given the same moves beforehand. The valence-band top and the gap of 3.36 eV are DD-RSH-CAM's by our DFT code for the crystal's own cell, whose atoms were relaxed likewise, but on a k-mesh and with its symmetry kept. That narrowed the gap by 0.01 eV. DD-RSH-CAM's share of exact exchange falls from 100% at short range to 18% at long range, which is the inverse of the crystal's electronic permittivity, and is half way between at 0.4 Å.", "At each structure's end our DFT code searched for a lower electronic state, with the net spin free. The atoms were held in that search, so it can miss a state that is lower only once they have moved. For the states that count it found none more than 0.03 eV lower.", "With r²SCAN+rVV10, VASP also relaxed the states that are stable or nearly so in a larger supercell, of 96 atoms whose images lie 15.8 Å apart, and corrected them likewise. That changed their energies by −0.03 eV at +1 and −0.01 eV at 0. DD-RSH-CAM wasn't run in that cell, and its energies at those charges are given the same changes. Any other charge takes the change of the nearest one that was repeated without a trapped carrier. Where its own electron is spread and not trapped, that state takes the change of the one without it.", "As the Fermi level rises through the gap, the defect's charge goes from +1 to 0, then −1. (+1/0) lies 3.13 eV above the valence-band top and 0.23 eV below the conduction-band bottom. (0/−1) lies 3.21 eV above the valence-band top and 0.15 eV below the conduction-band bottom.", "Counting from the valence-band top, the study from r²SCAN+rVV10's energies, in HSE06's gap of 2.8 eV, has (+1/0) at 2.61 eV. That puts (+1/0) 0.14 eV below HSE06's conduction-band bottom. That study's energy at a charge of 0 isn't plain r²SCAN's, whose self-interaction tends to spread a carrier. The trapped electron's energy is taken from its orbital, as calculated in the same structure without that carrier.", "At a charge of +1, it has 4 Te at 2.97 Å, where Cd had 4 Te at 2.84 Å. At a charge of 0, with one unpaired electron and 40% of the atoms' spin on one Gd, it has 4 Te at 2.98 to 3.16 Å, where Cd had 4 Te at 2.84 Å, and lies 0.5 Å off the site. At a charge of −1, it has 4 Te at 2.98 to 3.18 Å and 3 Mg at 3.50 to 3.62 Å, where Cd had 4 Te at 2.84 Å, and lies 0.5 Å off the site, and 3 Mg atoms have moved 0.7 to 0.9 Å towards the defect's site.", "The defect's own relaxation in DD-RSH-CAM gained 0.00 eV at +1, 0.01 eV at 0, 0.01 eV at −1, 0.01 eV at −2 and 0.01 eV at −3.", "At a charge of 0 the defect can capture a hole from the valence-band top, which frees 3.13 eV. The atoms then move, by 8.9 amu^½ Å in mass-weighted distance, and give 0.76 eV to phonons, so the emission peaks at 2.36 eV. Of that relaxation, 0.11 eV is the correction for the cell's size, mostly for the ions' polarisation beyond it. The motion and its forces are only those within the cell. By the forces that set off that motion, the phonons' mean energy is 19 meV, and so the Huang–Rhys factor is 40. That makes the band 0.28 eV wide at half its height in the cold, and 0.48 eV at 300 K. The two states' parabolas cross 1.8 eV up, which is the classical barrier to capture without light. Any error in DD-RSH-CAM's gap passes into these energies. Stiff modes rule the phonons' mean energy, so the Huang–Rhys factor is a lower bound. This isn't the light of a transition within Gd's own d or f shells, which wasn't calculated. This hybrid's light, as it's calculated here, wasn't checked against measurement.", "No starting structure put a second electron into the first one's distortion, so a state with two may lie lower than any here, which would deepen its level or add one.", "The charge 0 is stable by only 0.04 eV, which is within this method's error, so it may not be stable at all."]}, "run_times": ["HSE06 single point, with a search for lower states, in our DFT code (48 atoms): 847 s on 8 vCPUs (Intel Xeon).", "HSE06 relaxation, with a search for lower states, in our DFT code, 7 runs (48 atoms): 357 to 1,323 s each on 8 vCPUs (AMD EPYC, Intel Xeon).", "HSE06 band edges of the host in our DFT code, 2 runs (8 atoms): 18 to 24 s each on 16 vCPUs (AMD EPYC).", "HSE06 relaxation of the host's own cell in our DFT code (8 atoms): 12 s on 8 vCPUs (Intel Xeon).", "DD-RSH-CAM single point, with a search for lower states, in our DFT code, 2 runs (48 atoms): 248 to 436 s each on 8 vCPUs (AMD EPYC, Intel Xeon).", "DD-RSH-CAM relaxation, with a search for lower states, in our DFT code, 7 runs (48 atoms): 628 to 2,795 s each on 8 vCPUs (AMD EPYC, Intel Xeon).", "DD-RSH-CAM band edges of the host in our DFT code, 2 runs (8 atoms): 25 to 30 s each on 16 vCPUs (AMD EPYC).", "DD-RSH-CAM relaxation of the host's own cell in our DFT code (8 atoms): 51 s on 8 vCPUs (Intel Xeon).", "HSE06 single point of a reference in our DFT code, 2 runs (2 atoms): 19 to 38 s each on 8 vCPUs (AMD EPYC).", "r²SCAN+rVV10 single point, with a search for lower states, in our DFT code, 3 runs (48 atoms): 54 to 210 s each on 8 vCPUs (AMD EPYC, Intel Xeon).", "r²SCAN+rVV10 single point of a reference in our DFT code, 2 runs (2 atoms): 4 to 6 s each on 8 vCPUs (AMD EPYC)."]}